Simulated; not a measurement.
{"formula": "MnGeSe3", "space_group": "P2_1/m", "property": "phonon spectrum", "method": {"name": "harmonic phonons by finite displacements in r²SCAN+rVV10", "program": "The DFT code for the forces and phonopy 4.13 for the interpolation, with our own scripts for the force constants and sums", "known_error": "In our tests on crystals that r²SCAN makes magnetic metals, the highest optical frequency at Γ, without any longitudinal shift, was typically 4% from the measured one and at worst 19% (12 crystals), but it gave a stable ferromagnet (hcp Co) a large imaginary mode in two programs."}, "notes": ["The force constants are from frozen waves at 8 distinct wavevectors, on a superlattice that is at least 7 Å across. The softest waves were calculated again with more k-points.", "The electrons are smeared by 0.15 eV, which weakens any anomaly that comes from the Fermi surface.", "The sums over the modes are given whether or not the crystal survives to each temperature, and leave out anharmonicity, thermal expansion, the electrons' part and the spins' part.", "The k-points can move a metal's low modes far: in our tests a denser mesh raised one by half in one metal, and made a large imaginary one real in another.", "An instability that the Fermi surface causes between the calculated wavevectors could be missed, as could a weak one to a uniform strain.", "The Debye temperature is that of a Debye spectrum with the same mean frequency, and can lie far from the usual one, which rests on the sound waves.", "Wavevectors q are in the reciprocal axes of the conventional cell.", "The remaining notes are on the crystal's structure and ground state.", "Without a U, r²SCAN+rVV10 can turn an insulating sulfide or selenide with moments into a metal, as r²SCAN did GaV₄S₈ in our tests, though most such metals had no gap in HSE06 either.", "r²SCAN+rVV10 can give a metal moments that are too large, or that the real one lacks, and can choose the wrong order."], "caution": "Some of these results are doubtful; see the notes after them.", "values": {"has_imaginary_modes": false, "highest_frequency_cm-1": 261, "optical_frequencies_at_gamma_cm-1": [53, 60, 68, 77, 78, 81, 90, 95, 101, 105, 113, 120, 125, 135, 143, 184, 187, 187, 188, 206, 208, 214, 217, 233, 238, 257, 260], "frequencies_at_zone_boundary_cm-1": {"q = (0, 0, 1/2)": [13, 17, 35, 49, 57, 69, 77, 77, 79, 89, 92, 97, 106, 112, 119, 129, 133, 144, 183, 187, 187, 188, 205, 208, 215, 217, 231, 238, 257, 261], "q = (1/2, 0, 1/2)": [47, 51, 54, 61, 62, 67, 76, 76, 79, 93, 96, 100, 106, 110, 120, 122, 127, 136, 183, 184, 186, 190, 202, 212, 213, 218, 231, 236, 249, 250], "q = (1/2, 0, 0)": [51, 52, 53, 59, 60, 69, 77, 78, 80, 90, 94, 102, 105, 107, 119, 124, 128, 136, 184, 185, 185, 190, 202, 213, 214, 218, 230, 238, 247, 250], "q = (1/2, 1/2, 1/2)": [74, 74, 78, 78, 84, 84, 96, 96, 107, 107, 111, 111, 118, 118, 129, 129, 143, 143, 184, 184, 186, 186, 197, 197, 212, 212, 224, 224, 254, 254], "q = (1/2, 1/2, 0)": [76, 76, 77, 77, 87, 87, 95, 95, 110, 110, 112, 112, 118, 118, 126, 126, 144, 144, 184, 184, 188, 188, 197, 197, 212, 212, 226, 226, 253, 253], "q = (0, 1/2, 0)": [78, 78, 80, 80, 90, 90, 96, 96, 107, 107, 116, 116, 123, 123, 131, 131, 140, 140, 173, 173, 192, 192, 204, 204, 213, 213, 221, 221, 241, 241], "q = (0, 1/2, 1/2)": [78, 78, 82, 82, 91, 91, 97, 97, 108, 108, 115, 115, 123, 123, 131, 131, 139, 139, 173, 173, 194, 194, 203, 203, 214, 214, 221, 221, 241, 241]}, "dispersion_cm-1": {"(ζ, 0, 0)": {"ζ = 0": [0, 0, 0, 53, 60, 68, 77, 78, 81, 90, 95, 101, 105, 113, 120, 125, 135, 143, 184, 187, 187, 188, 206, 208, 214, 217, 233, 238, 257, 260], "ζ = 1/4*": [21, 33, 52, 52, 67, 70, 78, 80, 81, 86, 92, 103, 103, 109, 111, 128, 136, 140, 184, 185, 186, 191, 203, 211, 213, 218, 232, 238, 252, 255], "ζ = 1/2": [51, 52, 53, 59, 60, 69, 77, 78, 80, 90, 94, 102, 105, 107, 119, 124, 128, 136, 184, 185, 185, 190, 202, 213, 214, 218, 230, 238, 247, 250]}, "(0, ζ, 0)": {"ζ = 0": [0, 0, 0, 53, 60, 68, 77, 78, 81, 90, 95, 101, 105, 113, 120, 125, 135, 143, 184, 187, 187, 188, 206, 208, 214, 217, 233, 238, 257, 260], "ζ = 1/4*": [29, 48, 60, 74, 75, 79, 83, 84, 95, 98, 104, 109, 120, 127, 133, 135, 138, 142, 181, 181, 195, 197, 199, 203, 220, 220, 228, 232, 238, 238], "ζ = 1/2": [78, 78, 80, 80, 90, 90, 96, 96, 107, 107, 116, 116, 123, 123, 131, 131, 140, 140, 173, 173, 192, 192, 204, 204, 213, 213, 221, 221, 241, 241]}, "(0, 0, ζ)": {"ζ = 0": [0, 0, 0, 53, 60, 68, 77, 78, 81, 90, 95, 101, 105, 113, 120, 125, 135, 143, 184, 187, 187, 188, 206, 208, 214, 217, 233, 238, 257, 260], "ζ = 1/4*": [9, 12, 24, 51, 59, 69, 76, 79, 80, 89, 94, 99, 105, 113, 120, 127, 134, 143, 184, 187, 187, 188, 206, 208, 214, 217, 232, 238, 257, 260], "ζ = 1/2": [13, 17, 35, 49, 57, 69, 77, 77, 79, 89, 92, 97, 106, 112, 119, 129, 133, 144, 183, 187, 187, 188, 205, 208, 215, 217, 231, 238, 257, 261]}}, "density_of_states": {"bin_width_cm-1": 20, "percent_of_modes": [0, 2, 4, 13, 13, 12, 12, 4, 2, 14, 9, 10, 5, 0]}, "mean_frequency_cm-1": 142, "mean_frequency_by_element_cm-1": {"Mn": 192, "Ge": 138, "Se": 127}, "debye_temperature_of_the_mean_frequency_K": 273, "widest_gap_cm-1": 28, "branch_groups": [{"branches": 18, "range_cm-1": [0, 145], "kinetic_energy_percent": {"Se": 74, "Ge": 18}}, {"branches": 12, "range_cm-1": [173, 261], "kinetic_energy_percent": {"Se": 38, "Mn": 38, "Ge": 24}}], "zero_point_energy_meV_per_atom": 26.4, "vibrational_free_energy_meV_per_atom": {"50 K": 26, "100 K": 21, "200 K": -2, "298 K": -36, "600 K": -184, "1000 K": -439}, "vibrational_entropy_J_per_K_mol_atoms": {"50 K": 5.0, "100 K": 14.3, "200 K": 28.5, "298 K": 37.8, "600 K": 54.8, "1000 K": 67.4}, "isochoric_heat_capacity_J_per_K_mol_atoms": {"50 K": 9.2, "100 K": 17.6, "200 K": 22.6, "298 K": 23.8, "600 K": 24.7, "1000 K": 24.8}, "isochoric_specific_heat_at_298_K_J_per_g_K": 0.327, "mean_on_site_force_constant_N_per_m": {"Mn": 131, "Ge": 99, "Se": 88}, "rms_displacement_along_one_axis_at_298_K_Å": null, "rms_displacement_along_one_axis_at_0_K_Å": null, "rms_displacement_by_axis_at_298_K_Å": null}, "structure": {"cell": {"a": 6.471, "b": 3.654, "c": 9.207, "beta": 89.86}, "sites": [["Mn", "2e", 0.0768, 0.25, 0.3262], ["Ge", "2e", 0.425, 0.25, 0.6979], ["Se", "2e", 0.0823, 0.25, 0.825], ["Se", "2e", 0.3978, 0.25, 0.1648], ["Se", "2e", 0.7719, 0.25, 0.5097]], "relaxed_in": "r²SCAN+rVV10", "starting_structure": "a calculated one from the Alexandria database"}, "ground_state": {"method": "r²SCAN+rVV10", "program": "dft", "energy_above_hull_meV_per_atom": 63, "magnetic_order": "ferromagnetic"}, "notes_on_the_results": {"notes": ["No mode is imaginary at the wavevectors that were calculated. Between them the interpolation dips to 12i cm⁻¹ in a few modes, which is probably its own error.", "The zone's boundary is listed only where a wave doubles the cell. The softest mode there has 66% of its kinetic energy on Se, 19% on Ge and 16% on Mn, and moves the atoms mostly along b.", "The displacements are unsettled and may be far off, and the sums at 50 to 200 K are less sure than the rest, since they rest on the longest waves, which the interpolation makes too soft.", "The forces are those of its calculated ferromagnetic order at 0 K.", "The dispersion's lines are in the reciprocal axes of the conventional cell, and run from Γ up to the wave that doubles the primitive cell. A point with * is interpolated, which is least sure for the lowest branches, and can make a real mode imaginary. On a superlattice under 10 Å across, a low mode with * can be off by half or more, as one was in our test of HfVGe. Here the interpolation may well make the lowest modes too soft."]}, "run_times": {"this_property": ["r²SCAN+rVV10 single point, 94 runs (spin-polarised): from 22 s (10 atoms, 288 k-points) to 3.5 min (20 atoms, 384 k-points) on 16 vCPUs (AMD EPYC), summing to 2.5 h.", "phonopy, phonon spectrum and thermal properties from given force constants (10 atoms): 2 s on 4 vCPUs (AMD EPYC).", "phonopy, phonon density of states from given force constants (10 atoms): 2 s on 4 vCPUs (AMD EPYC).", "phonopy, phonon dispersion from given force constants (10 atoms): 2 s on 4 vCPUs (AMD EPYC).", "Together these used 41 vCPU-hours."]}}